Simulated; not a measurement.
{"formula": "Fe5RhPt4", "space_group": "Pmmm", "property": "magnetocrystalline anisotropy and orbital moments", "method": {"name": "r²SCAN with spin–orbit coupling, in the projected form, by second variation, summed by tetrahedra", "program": "dft", "known_error": "On 20 ferromagnetic metals in our tests, given their measured structures and orders, it had the measured easy direction for 16 and the anisotropy constant within a factor of two for 10, but another order can reverse its sign. r²SCAN has no unique form for spins that can tilt. On 60 random magnets with small cells, in the DFT code but with smearing, older PAW data and coarser k-meshes, the spin–orbit part in its multicollinear form, which we trust less, differed from the projected form's by a median of 21%, and had the other sign for 6. In the projected form, second variation came within 10% of self-consistent runs for 56 of the 58 of those that had both."}, "notes": ["These values belong to the calculated collinear order, which may well not be the real one, and another order would have others.", "With so heavy an element, second variation can be a third off a self-consistent result.", "The anisotropy is for 0 K, and includes the dipolar energy. We haven't tested the orbital moments against measurements.", "The remaining notes are on the crystal's structure and ground state.", "r²SCAN puts the magnetic metals Cr, Fe and Co too low in energy beside many of their compounds, so one that has been made can seem unstable, most of all where that element is among its competing phases.", "r²SCAN can give a metal moments that are too large, or that the real one lacks, and can choose the wrong order."], "caution": "The crystal's structure or ground state is in some doubt; see the notes after the results.", "values": {"anisotropy_constant_MJ_per_m3": 0.25, "anisotropy_energy_meV_per_magnetic_atom": 0.044, "easy_axis": "c", "hard_axis": "b", "direction_is_clear_of_the_k_point_error": true, "orbital_moments_μB": {"spins along c": {"Fe1": 0.059, "Fe2": 0.058, "Fe3": 0.063}, "spins along a": {"Fe1": 0.058, "Fe2": 0.064, "Fe3": 0.058}}}, "structure": {"cell": {"a": 2.779, "b": 3.562, "c": 13.913}, "sites": [["Fe", "1a", 0, 0, 0], ["Fe", "2q", 0, 0, 0.202], ["Fe", "2q", 0, 0, 0.4043], ["Rh", "1h", 0.5, 0.5, 0.5], ["Pt", "2t", 0.5, 0.5, 0.1005], ["Pt", "2t", 0.5, 0.5, 0.3017]], "relaxed_in": "r²SCAN", "starting_structure": "a calculated one from the Alexandria database"}, "ground_state": {"method": "r²SCAN", "program": "dft", "energy_above_hull_meV_per_atom": 24, "magnetic_order": "antiferromagnetic", "kind_of_order_is_decided_in_this_method": false}, "notes_on_the_results": {"notes": ["In the calculated order, spins are opposed in all of the Fe3–Fe3 pairs at 2.66 Å and in all of the Fe1–Fe1 pairs at 2.78 Å. An element's sites are numbered as they come in the structure. The real crystal's pattern can be another.", "Spin–orbit coupling is added to the collinear state by second variation. In r²SCAN the spin moments within atomic spheres are Fe1 ±3.34, Fe2 ±3.34, Fe3 ±3.33 μB.", "The easiest direction is c. Spins along a cost 0.044 meV per magnetic atom more, and along b, the hardest, 1.952. The barrier between the first two is K = 0.25 MJ/m³, to within about 0.07 from the k-points and how they are summed.", "In meV per magnetic atom, the energy along a less that along c is made of +0.065 from spin–orbit coupling in second variation with smearing, −0.021 from removing the smearing and +0.000 from the dipolar fields between the atoms (without a sample's shape). Half the change in each element's spin–orbit energy is Fe −0.003, Rh −0.023, Pt +0.096. That splits what two elements cause together equally between them, and would add up to the first part if second order were exact.", "Orbital moments are means over a site's atoms, projected on orthogonalised (Löwdin) atomic orbitals, in second variation, and positive where parallel to the atom's spin.", "The dipolar part is summed over the spin density of the run without spin–orbit coupling. It leaves out each atom's field on itself, taking an atom to be all the points that lie nearest to it.", "In its projected form, r²SCAN sees the spin density only along the direction that is being tested, so a tilt of the spins away from that direction has no exchange field.", "The finest k-mesh has 5,103 points. The directions' energies are summed on it by tetrahedra, which have no smearing but converge more slowly with the k-mesh. The density, the spin and orbital moments and the elements' shares have a Gaussian smearing of 0.1 eV. The PAW data and the cutoff, of 627 eV, are the defaults of the DFT code.", "The remaining notes are on the crystal's structure and ground state.", "The magnetic order is undecided, since the lowest states are too close to rank with confidence.", "Against the structure on which the magnetic orders were first compared, the lowest one's relaxation strains the crystal by up to 2.4%."]}, "run_times": {"this_property": ["r²SCAN single point (20 atoms, 189 k-points, spin-polarised): 65 s on 8 vCPUs (Intel Xeon).", "NumPy and SciPy, dipolar sum over the spin density: 18 s on 8 vCPUs (Intel Xeon).", "r²SCAN single point with force-theorem magnetic anisotropy, continued from the converged state, 2 runs (20 atoms, 189 k-points, spin-polarised): 12 min (1,512-point k-mesh for the non-self-consistent bands) and 34 min (5,103-point k-mesh for the non-self-consistent bands) on 8 vCPUs (Intel Xeon).", "Together these used 6.2 vCPU-hours."]}}